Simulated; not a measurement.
{"formula": "Zr3Ni2PtZn3", "space_group": "P-62m", "property": "orbital make-up of the electronic states", "method": {"name": "r²SCAN, with Löwdin's projections of the states", "program": "our DFT code", "known_error": "In our tests on 61 crystals, our DFT code and VASP agreed within 0.05 eV on a centre and 1 point on a share nine times in ten, but another choice of orbitals often changes a share by 10 to 60% of itself, and typically moves a centre by 0.1 eV, or by 0.3 for an early metal's d and 0.7 for a metal's p."}, "notes": ["Our DFT code projects the states on free atoms' orbitals, made orthogonal by Löwdin's method, and our own script averages over energy, so counts and shares are approximate.", "A shell's centre is the mean energy of the middle 80% of its filled states, over all its element's atoms, and its marks are the means around their 10% and 90% points. Its count includes its share of the bonds, so a formally empty shell has one too.", "In our tests against measurement (in arXiv:1505.05245 and arXiv:2007.11150), r²SCAN put the d states of Zn and Cd 1.6 to 3.2 eV too high.", "Energies are from the Fermi level, and states are counted down to −12 eV, or −17 for Zr 4d and Zn 3d. A shell may have gaps between its marks, so its centre is a mean and needn't be a level. Weight in a distant band can pull a mark far out, and the centre too.", "Densities of states are of both spins, and are converged to about 5%, except beside narrow peaks and in dips. Those at the Fermi level are averaged over about 0.1 eV, so beside a steep edge they take in its tail.", "The rest of the states lies in shells that aren't named, such as most elements' outer s, or in no orbital, as between the atoms. Most metals' empty p shells aren't projected on, so their neighbours' counts and shares take in part of that weight.", "These states are calculated without spin–orbit coupling, which would split Pt 5d."], "values": {"filled_shells": {"Zr 4d": {"electrons_per_atom": 3.3, "centre_eV": -2.23, "lower_mark_eV": -5.2, "upper_mark_eV": -0.3}, "Ni 3d": {"electrons_per_atom": 8.8, "centre_eV": -2.26, "lower_mark_eV": -3.1, "upper_mark_eV": -1.3}, "Pt 5d": {"electrons_per_atom": 9.2, "centre_eV": -3.72, "lower_mark_eV": -5.9, "upper_mark_eV": -2.2}, "Zn 3d": {"electrons_per_atom": 9.9, "centre_eV": -7.27, "lower_mark_eV": -7.5, "upper_mark_eV": -6.9}}, "states_at_the_fermi_level_per_eV_per_atom": 0.62, "mean_states_per_eV_per_atom_in_ranges_from_the_fermi_level": {"−1.5 to 0 eV": 0.62, "−0.3 to 0 eV": 0.69, "0 to 0.3 eV": 0.64, "0 to 1.5 eV": 0.52}, "shares_at_the_fermi_level_percent": {"Zr 4d": 50, "Ni 3d": 14, "Pt 5d": 3, "Zn 3d": 1, "the rest": 32}, "states_at_the_fermi_level_per_eV_per_atom_of_its_element": {"Zr 4d": 0.93, "Ni 3d": 0.38, "Pt 5d": 0.18, "Zn 3d": 0.012}}, "structure": {"cell": {"a": 6.952, "c": 3.464}, "sites": [["Zr", "3f", 0.4052, 0, 0], ["Ni", "2d", "1/3", "2/3", 0.5], ["Pt", "1a", 0, 0, 0], ["Zn", "3g", 0.7265, 0, 0.5]], "relaxed_in": "r²SCAN", "starting_structure": "a calculated one from the Open Quantum Materials Database"}, "ground_state": {"method": "r²SCAN", "program": "our DFT code", "energy_above_hull_meV_per_atom": 26, "magnetic_order": "none"}, "notes_on_the_results": {"notes": ["Within 1.5 eV of the Fermi level the density of states, per eV and atom and averaged over about 0.1 eV, is highest (0.76) at −0.35 eV. Within 1.5 eV of the Fermi level it is lowest (0.35) at +1.10 eV."]}, "run_times": {"this_property": ["Our DFT code, r²SCAN single point with density of states (9 atoms, 360 k-points, 2,299-point k-mesh for the density of states): 78 s on 4 vCPUs (AMD EPYC)."]}}